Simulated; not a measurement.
{"formula": "Na4DyEr3Se8", "space_group": "R-3m", "property": "band gap", "method": {"name": "HSE06, without phonons or spin–orbit coupling", "program": "our DFT code", "known_error": "In our tests on six semiconductors with 4f electrons in the core, HSE06's gap was narrower than the measured one, mostly an edge of absorption, by 0.35 eV on average and by up to 0.6."}, "notes": ["Whether the gap is direct is left open, since the calculated cell is nearly 4 copies of a smaller one, whose bands it folds together.", "Real 4f levels can lie within the gap, and absorb light below it.", "The remaining notes are on the crystal's structure and ground state.", "Dy and Er are calculated as trivalent, with their 4f electrons held in the core, so those moments and levels are left out. Their PAW files are pslibrary's, regenerated with an added f projector that was set by agreement with VASP."], "values": {"band_gap_eV": 2.65, "gap_type": null, "least_direct_gap_eV": null}, "structure": {"cell": {"a": 8.152, "c": 20.581}, "sites": [["Na", "3a", 0, 0, 0], ["Na", "9e", 0.5, 0, 0], ["Dy", "3b", 0, 0, 0.5], ["Er", "9d", 0.5, 0, 0.5], ["Se", "6c", 0, 0, 0.2435], ["Se", "18h", 0.1657, 0.8343, 0.0895]], "relaxed_in": "r²SCAN+rVV10", "starting_structure": "a calculated one from the Alexandria database"}, "ground_state": {"method": "r²SCAN+rVV10", "program": "our DFT code", "energy_above_hull_meV_per_atom": 0, "band_gap_eV": 2.2, "magnetic_order_without_4f_moments": "none"}, "run_times": {"this_property": ["Our DFT code, HSE06 single point with band energies (16 atoms, 3×3×3 k-mesh, bands at 2 k-points): 1.9 min on 16 vCPUs (Intel Xeon)."]}}